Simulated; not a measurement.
{"formula": "Ca3USc2As6", "space_group": "C2/m", "property": "refractive index and optical absorption", "method": {"name": "r²SCAN with spin–orbit coupling, by independent particles, with the shift that would give HSE06's gap without the coupling, and without excitons, local fields or phonons", "program": "dft", "known_error": "In our tests it missed 15 measured gaps of compounds of Tl, Pb or Bi by 0.4 eV on average, mostly too low, and eight refractive indices were 4% too high."}, "notes": ["Each transition is smeared by 0.1 eV, which limits how well an onset is placed.", "The remaining notes are on the crystal's structure and ground state.", "With spin–orbit coupling a gap in r²SCAN is usually too narrow, so it needn't be nearer the real one than the gap without."], "caution": "Some of these results are doubtful; see the notes after them.", "values": {"refractive_index_at_long_wavelengths": 3.51, "electronic_permittivity": 12.3, "refractive_index_at_589_nm": 4.23, "refractive_index_at_589_nm_by_polarisation": {"perpendicular to the ab plane": 3.98, "along b": 4.32, "along a": 4.4}, "birefringence_at_long_wavelengths": 0.344, "birefringence_at_589_nm": 0.415, "abbe_number": null, "onset_of_direct_absorption_at_1_per_μm_eV": 1.35, "onset_above_band_gap_eV": 0.13, "onset_of_direct_absorption_at_10_per_μm_eV": 1.75, "direct_absorption_at_589_nm_per_μm": 34, "efficiency_of_an_ideal_solar_cell_0.5_μm_thick_by_direct_absorption_percent": 29.6}, "structure": {"cell": {"a": 6.987, "b": 12.097, "c": 7.165, "beta": 108.91}, "sites": [["Ca", "2a", 0, 0, 0], ["Ca", "4g", 0, 0.3318, 0], ["U", "2d", 0, 0.5, 0.5], ["Sc", "4h", 0, 0.1663, 0.5], ["As", "4i", 0.2453, 0, 0.7227], ["As", "8j", 0.2392, 0.3352, 0.7239]], "relaxed_in": "r²SCAN", "starting_structure": "a calculated one from the Alexandria database"}, "ground_state": {"method": "r²SCAN", "program": "dft", "energy_above_hull_meV_per_atom": 36, "magnetic_order": "none"}, "notes_on_the_results": {"notes": ["Every transition is moved up by 0.68 eV, which without the coupling would make the least direct gap 1.48 eV, as in HSE06. The coupling narrows r²SCAN's least direct gap by 0.24 eV, to 0.57 eV, which the shift makes 1.24 eV. It narrows r²SCAN's band gap by 0.15 eV, and the same change turns the 1.38 eV in HSE06 into 1.22 eV.", "The polarisations' onsets lie close together: their spread, from where one reaches 1 per μm to where all do, is 0.03 eV.", "Up to 8 eV, the mean ε₂, smoothed by 0.1 eV, has peaks of 16 at 2.7 eV and 9.1 at 5.6 eV.", "Light of 589 nm lies above the direct gap, so the index there is the real part of a complex one, which we haven't tested and which can change fast with the wavelength. The mean index doesn't rise from 656 nm to 486, where it is 4.67 and 4.00, so it has no Abbe number.", "Sunlight (AM1.5G) offers 39.0 mA/cm² above the band gap of 1.22 eV, of which a film 500 nm thick on a mirror, with no reflection at its front, absorbs 34.8. With only the radiative loss of a perfect absorber with that gap, a film's efficiency would be 29.6%. That is as uncertain as the absorption near the edge.", "Without the coupling, by the same functional and shift, absorption would reach 1 per μm at 1.48 eV, which is 0.10 eV above its band gap of 1.38 eV; at 589 nm the absorption would be 23 per μm and the index 4.73; a film's efficiency would be 28.8%.", "With an empty 5f shell, the real absorption can begin far under HSE06's gap. UO₃'s begins about 1 eV under it (Wei et al., Chem. Sci. 16, 6744, 2025), and uranyl salts absorb from 2.5 eV (Skrodzki et al., Sci. Rep. 8, 11629, 2018), though our HSE06 gives UO₂F₂ a gap of 5.0 eV. The shift exceeds the unshifted direct gap with the coupling, so the strength of the absorption near the edge is uncertain. r²SCAN misplaces the f levels of uranium, so the transitions from or to them are unreliable.", "HSE06's own gap with the coupling is 0.98 eV, where this spectrum takes 1.22.", "The remaining notes are on the crystal's structure and ground state.", "At its size, the gap in r²SCAN is typically 20 to 40% too narrow, by our tests, and can be under half the real one."]}, "run_times": {"this_property": ["r²SCAN single point (12 atoms, 32 k-points): 22 s on 4 vCPUs (Intel Xeon).", "HSE06 single point with band energies (12 atoms, 63 k-points, bands at 8 k-points): 5.5 min on 16 vCPUs (AMD EPYC).", "r²SCAN+SOC single point with band energies (12 atoms, 60 k-points, with a search for the band edges over many further k-points): 34 s on 16 vCPUs (AMD EPYC).", "r²SCAN+SOC ground state and band symmetries (12 atoms, 4×4×4 k-mesh): 86 s on 16 vCPUs (Intel Xeon).", "r²SCAN+SOC single point with independent-particle optics (12 atoms, 5×5×5 k-mesh, 10×10×10 k-mesh for the optics, 180 empty bands): 24 min on 32 vCPUs (Intel Xeon).", "r²SCAN single point with independent-particle optics (12 atoms, 5×5×5 k-mesh, 10×10×10 k-mesh for the optics, 168 bands): 66 s on 16 vCPUs (Intel Xeon).", "r²SCAN single point with independent-particle optics (12 atoms, 5×5×5 k-mesh, 168 bands, k·p interpolation between the k-points): 4.8 min on 4 vCPUs (Intel Xeon).", "Together these used 16 vCPU-hours."]}}